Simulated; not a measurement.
{"step": "Al(N(CH3)2)2* → Al(N(CH3)2)* + N(CH3)2*", "face": "D0₂₃-ZrAl₃(110)", "about": "Part of a network of reactions for the thermal atomic layer deposition of ZrAl3 on itself. The slab was cut from the crystal at rev-vdW-DF2's lattice (a = 4.007, c = 17.296 Å), and is 8.6 Å thick, with its lowest 57% of atoms held and Al outermost. In rev-vdW-DF2 it had the lowest surface energy of 26 endings of 5 low-index faces that aren't polar, each in its smallest cell, at chemical potentials midway between those of the film's equilibria with its two neighbouring solids. In rev-vdW-DF2's tests of this slab with Cl, CO and an adatom, a finer k-mesh than the energies' moved an energy of adsorption by up to 0.03 eV (1.9%), a wider cell (where the site was the same) by 0.01 eV (0.7%), and more held layers by 0.05 eV (3.6%), where the percentages are of those energies' mean size. The film is taken to be this form of the crystal, though it may grow in another, or be amorphous.", "method": "Plane-wave PAW DFT in our DFT code. rev-vdW-DF2 made the structures and vibrations, from starts that learned potentials proposed, and r²SCAN+rVV10, optB88-vdW and RPBE are single points on those structures. optB88-vdW is close kin to rev-vdW-DF2, so their agreement shows little, and RPBE has no dispersion, so it binds large fragments too weakly. A star marks what is adsorbed. Each fragment is alone in its cell on a clean face, where a film that grows is crowded and rough. Energies are electronic, with no zero-point energy unless they say so. The slab is Al66Zr18, with its lowest 48 atoms held, in a cell of 1.47 nm² by 27.5 Å, with a dipole correction. Its k-mesh is 2×2 shifted for structures and 3×3 shifted for energies, which are extrapolated from a Gaussian smearing of 0.2 eV. Each energy had a search for lower electronic states. rev-vdW-DF2's also tested for a magnet, and the other methods have spin only where it found one. Wavenumbers are with the slab held still, so by the reduced mass the stretch of a bond to one of its atoms is too low, by up to about half where that atom is much the lighter. Reactants and products are each at their lowest found, and apart, from runs that aren't among those timed here. Atoms count as bonded within 1.22 times the sum of their covalent radii plus 0.1 Å, and hollows of different stacking aren't told apart.", "search": "The learned potential PET-MAD began 18 scans and 40 guesses with the bonds half made, and refined the lowest, which it also tried at 24 other places. Another learned potential climbed from 32 copies of the lowest tops. DFT tried 3 of the lowest paths, and a lower one may exist. Moves between sites and conformers are taken to be faster than the step. One calculator jumped between all these structures, which is the likely cause of any warning on its trajectory's energy.", "known_errors": ["Against 15 barriers of small molecules on Ru, Rh, Ir and NiAl, derived from measurements (three are those of functionals that match molecular beams, one of them RPBE), the mean absolute error was 0.41 eV (46% of the mean size) in rev-vdW-DF2, 0.50 (55%) in r²SCAN+rVV10, 0.35 (39%) in optB88-vdW and 0.16 (18%) in RPBE. On average rev-vdW-DF2 put the 7 from the gas 0.56 eV (77%) too low, the 5 splittings on the surface 0.29 eV (31%) too low and the 3 recombinations 0.28 eV (22%) too high. In rev-vdW-DF2, 29 differences between them of over 0.2 eV (0.87 on average) were 58% off, and 86% had the right sign. So rev-vdW-DF2 missed our pass mark (0.2 eV and 25%, with differences under 50% off and 85% right in sign). RPBE met it. Trends between faces are barely tested. No measured case had a halogen, a precursor or a large ligand, or was on Mo or a silicide.", "In all 26 whole reactions that were checked against tabulated enthalpies (of metal halides, carbonyls and RuO₄), all four methods put the way from the gaseous precursor to the film too far uphill, by a mean 1.6 to 1.9 eV a molecule (47% to 57% of the mean size). Their spread doesn't show this error, and how it's shared among the steps is unknown.", "A random 162 steps were searched again on PET-MAD alone, about three times as hard and from another seed. In rev-vdW-DF2 its top was over 0.1 eV lower (about 14% of a typical barrier) in 24, and that much higher in 11. Only 10 of the lower ones were converged saddles that lead to the products, and those were at most 0.5 eV lower.", "As a test of the program alone, VASP made r²SCAN+rVV10 single points on the same structures for 1099 steps of smaller fragments without spin. Its barriers differed from our DFT code's by a mean 0.004 eV (0.6% of their mean size), and by at most 0.03."], "outcome": "The top is a saddle that was converged on DFT's forces, with a negative curvature along its mode. DFT relaxations from its two sides gave the structures before and after it. Those could stop at 0.05 eV/Å, so either may be a shelf and no true minimum.", "top_above_the_reactants_eV": {"rev-vdW-DF2": 0.88, "r²SCAN+rVV10": 0.99, "optB88-vdW": 0.87, "RPBE": 0.84, "range": "0.15 eV, 17% of their mean size (0.12 eV without RPBE)"}, "reaction_energy_eV": {"rev-vdW-DF2": 0.03, "r²SCAN+rVV10": -0.01, "optB88-vdW": 0.06, "RPBE": 0.03, "range": "0.07 eV, of values near zero (0.07 eV without RPBE)", "signs": "too near zero to tell"}, "rates": {"about": "By transition-state theory, at kT/h over the highest in free energy of the top and the two sides, with no tunnelling, diffusion or count of equivalent paths. Where two fragments meet, a constant is per site, and is to be multiplied by both coverages. The adsorbate's atoms vibrate harmonically on a rigid slab, with imaginary modes and those under 50 cm⁻¹ raised to that, which understates the entropy of what is loosely bound.", "°C": [200, 300, 400], "forward": {"rev-vdW-DF2_zero_point_change_to_the_top_eV": -0.05, "rev-vdW-DF2_prefactor_over_the_top_at_300_°C_per_s": "2.6e+13", "log10_rate_constant_per_s": {"rev-vdW-DF2": [4.6, 6.2, 7.3], "r²SCAN+rVV10": [3.3, 5.1, 6.4], "optB88-vdW": [4.7, 6.3, 7.4], "RPBE": [5.0, 6.5, 7.6], "range": [1.7, 1.4, 1.2], "range_without_RPBE": [1.4, 1.2, 1.0]}}, "backward": {"rev-vdW-DF2_zero_point_change_to_the_top_eV": -0.05, "rev-vdW-DF2_prefactor_over_the_top_at_300_°C_per_s": "4.0e+13", "log10_rate_constant_per_s": {"rev-vdW-DF2": [5.1, 6.6, 7.7], "r²SCAN+rVV10": [3.4, 5.2, 6.5], "optB88-vdW": [5.5, 6.9, 8.0], "RPBE": [5.5, 6.9, 8.0], "range": [2.1, 1.7, 1.5], "range_without_RPBE": [2.1, 1.7, 1.5]}}}, "in_rev-vdW-DF2": {"apart": {"Al(N(CH3)2)2*": "Al to 4 Al and 1 Zr; N to 1 Al (×2)", "Al(N(CH3)2)*": "Al to 5 Al; N to 1 Al", "N(CH3)2*": "N to 2 Al"}, "along_the_path": {"before": {"eV_against_the_top_on_the_structures_mesh": -0.91, "parting_Al1–N15_Å": 1.95, "bonded": "Al to 4 Al and 1 Zr; N to 1 Al (×2)"}, "top": {"eV_against_the_top_on_the_structures_mesh": 0.0, "parting_Al1–N15_Å": 3.17, "bonded": "Al to 4 Al and 1 Zr; N to 1 Al (×2)"}, "after": {"eV_against_the_top_on_the_structures_mesh": -0.79, "parting_Al1–N15_Å": 4.16, "bonded": "Al to 4 Al and 1 Zr; N to 1 Al; N to 2 Al"}}, "at_the_top": {"bonds_to_the_slab_Å": {"Al1–Al(s)": [2.6, 2.7, 3.02, 3.15], "Al1–Zr(s)": [2.7], "N6–Al(s)": [2.12], "N15–Al(s)": [1.86]}, "own_bonds_Å": {"Al1–N6": 1.94, "C2–N6": 1.48, "N6–C7": 1.48, "C11–N15": 1.45, "N15–C16": 1.45}, "bader_charge_e": -1.28, "bader_charges_e": {"Al1": 0.41, "C2": 0.28, "N6": -1.51, "C7": 0.3, "C11": 0.34, "N15": -1.37, "C16": 0.34}, "work_function_eV": {"clean": 4.21, "with_it": 3.66}, "d_band_centre_of_the_bonded_atoms_when_clean_eV": 1.24, "largest_move_of_a_slab_atom_Å": 0.28, "wavenumbers_cm-1": "133i 62 75 79 95 98 108 173 187 211 224 227 231 247 258 263 274 332 393 485 523 886 942 1020 1043 1069 1072 1094 1111 1130 1145 1205 1226 1381 1386 1406 1407 1410 1416 1423 1434 1436 1440 1451 1459 2829 2837 2851 2878 2890 2892 2951 2956 2958 2963 2983 2985", "structure_Å": "Al1 0.00 0.00 1.07; C2 -2.45 -0.36 2.59; H3 -2.05 -0.56 3.60; H4 -2.45 -1.31 2.03; H5 -3.50 -0.02 2.69; N6 -1.63 0.65 1.89; C7 -1.58 1.88 2.71; H8 -0.96 2.64 2.21; H9 -1.15 1.68 3.70; H10 -2.59 2.30 2.84; C11 2.70 1.67 2.62; H12 2.17 2.34 1.92; H13 3.61 2.21 2.97; H14 2.06 1.53 3.52; N15 3.01 0.40 2.00; C16 3.73 -0.48 2.90; H17 4.70 -0.05 3.22; H18 3.14 -0.67 3.82; H19 3.93 -1.45 2.42; Zr(s) 0.49 0.50 -1.53; Al(s) -1.52 -1.52 -1.23; Al(s) 2.88 -0.02 0.19; Al(s) 1.06 -2.19 0.16; Al(s) -2.19 1.03 -0.11"}}, "run_times": ["a search for a fragment's poses with the learned potential PET-MAD (103 atoms): 1,070 s on 16 vCPUs (Intel Xeon).", "a search for a step's saddles with the learned potential PET-MAD (103 atoms): 1,946 s on 16 vCPUs (Intel Xeon).", "rev-vdW-DF2 search for a saddle and its ends in our DFT code, with the learned potential PET-MAD choosing the steps (103 atoms): 725 s on 16 vCPUs (AMD EPYC).", "rev-vdW-DF2 relaxation of a slab in our DFT code (84 atoms): 34 s on 16 vCPUs (Intel Xeon).", "rev-vdW-DF2 single point on a slab in our DFT code, with a search for lower electronic states, 3 runs (84 to 103 atoms): 20 to 343 s each on 16 vCPUs (AMD EPYC).", "r²SCAN+rVV10 single point on a slab in our DFT code, with a search for lower electronic states, 2 runs (84 to 103 atoms): 112 to 146 s each on 16 vCPUs (AMD EPYC).", "optB88-vdW single point on a slab in our DFT code, with a search for lower electronic states, 2 runs (84 to 103 atoms): 49 to 71 s each on 16 vCPUs (AMD EPYC).", "RPBE single point on a slab in our DFT code, with a search for lower electronic states, 2 runs (84 to 103 atoms): 30 to 32 s each on 16 vCPUs (AMD EPYC).", "searches for saddles and their ends with a learned potential, and not DFT (103 atoms): 11 s on one shared H100.", "rev-vdW-DF2 force constants of an adsorbate by finite differences in our DFT code, 4 runs (103 atoms): 291 to 1,245 s each on 16 vCPUs (AMD EPYC, Intel Xeon)."]}